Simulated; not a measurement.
{"fragment": "Mo(cyclo[C(CH2CH2)CHCHCHCH])", "formula": "MoC7H8", "face": "Mo(110)", "about": "Part of a network of reactions for the thermal atomic layer deposition of Mo on itself. The slab was cut from the crystal at rev-vdW-DF2's lattice (a = 3.149 Å), and is 6.7 Å thick, with its lowest 50% of atoms held. In rev-vdW-DF2's tests of this slab with Cl, CO and an adatom, a finer k-mesh than the energies' moved an energy of adsorption by up to 0.03 eV (1.5%), a wider cell (where the site was the same) by 0.02 eV (0.8%), and more held layers by 0.02 eV (0.9%), where the percentages are of those energies' mean size. ", "method": "Plane-wave PAW DFT. rev-vdW-DF2 made the structures and vibrations, from starts that learned potentials proposed, and r²SCAN+rVV10, optB88-vdW and RPBE are single points on those structures. optB88-vdW is close kin to rev-vdW-DF2, so their agreement shows little, and RPBE has no dispersion, so it binds large fragments too weakly. A star marks what is adsorbed. Each fragment is alone in its cell on a clean face, where a film that grows is crowded and rough. Energies are electronic, with no zero-point energy unless they say so. The slab is Mo64, with its lowest 32 atoms held, in a cell of 1.12 nm² by 25 Å, with a dipole correction. Its k-mesh is 2×2 shifted for structures and 3×3 for energies, which are extrapolated from a Gaussian smearing of 0.2 eV. Each energy had a search for lower electronic states. rev-vdW-DF2's also tested for a magnet, and the other methods have spin only where it found one. Free molecules and solids were relaxed in rev-vdW-DF2 too, in cells and meshes of their own, and each method has one cutoff for them and the slab. Atoms count as bonded within 1.22 times the sum of their covalent radii plus 0.1 Å, and hollows of different stacking aren't told apart. Wavenumbers are with the slab held still, so by the reduced mass the stretch of a bond to one of its atoms is too low, by up to about half where that atom is much the lighter.", "search": "The learned potential PET-MAD relaxed 112 starts, which were made by docking it at random sites. It then tried 96 changes to the lowest. Another learned potential relaxed 144 more starts. DFT relaxed 6 of the proposed structures. Its state came from none of those searches' starts, but from a second search or a saddle's descent.", "known_errors": ["Against 9 binding energies of H, O and small molecules on Ru, Rh and Ir, derived from measurements, the mean absolute error was 0.33 eV (29% of the mean size) in rev-vdW-DF2, 0.49 (43%) in r²SCAN+rVV10, 0.33 (29%) in optB88-vdW and 0.29 (25%) in RPBE. In rev-vdW-DF2, all of them were too strong. RPBE's error is mostly that of NH₃ and two alkanes, which it binds too weakly or not at all. In rev-vdW-DF2, 7 differences between them of over 0.2 eV (0.61 on average) were 25% off, and 100% had the right sign. So rev-vdW-DF2 missed our pass mark (0.2 eV and 25%, with differences under 50% off and 85% right in sign). Trends between faces are barely tested. No measured case had a halogen, a precursor or a large ligand, or was on Mo or a compound.", "In all 26 whole reactions that were checked against tabulated enthalpies (of metal halides, carbonyls and RuO₄), all four methods put the way from the gaseous precursor to the film too far uphill, by a mean 1.6 to 1.9 eV a molecule (47% to 57% of the mean size). Their spread doesn't show this error, and how it's shared among the steps is unknown.", "A random 75 early fragments were searched again, about three times as hard and from another seed. In rev-vdW-DF2 that found a state over 0.1 eV lower (3% of a mean formation energy) in 6 of them, by at most 0.8 eV. The larger ones among them had had about 50 to 65 starts on PET-MAD, where later ones have 112."], "first_starts_that_became_something_else_on_PET-MAD": {"Mo(cyclo[C(CH2CH2)CCHCHCH])* + H*": 1, "Mo(cyclo[C(CH2CH)CHCHCHCH])* + H*": 1}, "formation_energy_eV": {"reaction": "Mo(solid) + 7 CH4(g) → Mo(cyclo[C(CH2CH2)CHCHCHCH])* + 10 H2(g)", "rev-vdW-DF2": 5.91, "r²SCAN+rVV10": 6.62, "optB88-vdW": 6.1, "RPBE": 8.68, "range": "2.77 eV, 41% of their mean size (0.71 eV without RPBE)", "signs": "agree"}, "in_rev-vdW-DF2": {"bonded": "Mo to 4 Mo; C to 2 Mo (×3); C to 1 Mo (×3); H to 1 Mo; C to 3 Mo", "bonds_to_the_slab_Å": {"Mo1–Mo(s)": [2.4, 2.4, 2.69, 2.98], "C2–Mo(s)": [2.35, 2.37], "C5–Mo(s)": [2.35], "H6–Mo(s)": [2.03], "C8–Mo(s)": [2.46, 2.66], "C9–Mo(s)": [2.18], "C11–Mo(s)": [2.4, 2.57, 2.68], "C13–Mo(s)": [2.38, 2.4], "C15–Mo(s)": [2.19]}, "own_bonds_Å": {"C2–C5": 1.54, "C5–H6": 1.18, "C5–C8": 1.5, "C8–C9": 1.45, "C9–C11": 1.47, "C11–C13": 1.52, "Mo1–C15": 2.56, "C8–C15": 1.5, "C13–C15": 1.5}, "bader_charge_e": -1.62, "bader_charges_e": {"Mo1": 0.01, "C2": -0.42, "C5": -0.07, "C8": -0.17, "C9": -0.19, "C11": -0.31, "C13": -0.29, "C15": -0.27}, "work_function_eV": {"clean": 4.84, "with_it": 3.74}, "d_band_centre_of_the_bonded_atoms_when_clean_eV": -0.21, "largest_move_of_a_slab_atom_Å": 0.21, "wavenumbers_cm-1": "93 109 129 158 191 225 255 262 303 329 351 387 428 528 549 567 632 671 690 751 789 796 851 859 906 928 944 977 1009 1056 1075 1108 1152 1166 1188 1226 1252 1300 1321 1526 2105 2681 2712 2830 2866 2910 3008 3060", "poses_and_their_eV_above_it_on_the_structures_mesh": [["Mo to 4 Mo; C to 2 Mo (×3); C to 1 Mo (×3); H to 1 Mo; C to 3 Mo", 0.0], ["Mo to 4 Mo; C to 3 Mo; C to 1 Mo; H to 1 Mo", 0.26], ["Mo to 4 Mo; C to 2 Mo; C to 1 Mo; H to 1 Mo", 0.32], ["Mo to 4 Mo; C to 2 Mo; H to 1 Mo", 0.35], ["Mo to 4 Mo; C to 3 Mo; H to 1 Mo (×2)", 0.4]], "structure_Å": "Mo1 0.00 0.00 1.85; C2 0.08 5.32 1.89; H3 1.01 5.74 2.32; H4 -0.76 5.99 2.23; C5 -0.15 3.90 2.43; H6 0.66 3.17 1.97; H7 0.18 3.79 3.49; C8 -1.49 3.29 2.16; C9 -2.76 3.99 2.21; H10 -2.93 4.94 2.72; C11 -3.82 3.00 1.96; H12 -4.82 3.19 2.41; C13 -3.21 1.62 2.07; H14 -3.70 0.84 2.67; C15 -1.74 1.82 2.29; H16 -1.29 1.32 3.19; Mo(s) 1.94 -1.41 0.07; Mo(s) 1.04 1.16 0.03; Mo(s) -0.81 -1.39 0.06; Mo(s) -1.77 1.17 0.20; Mo(s) -0.86 6.36 0.01; Mo(s) 0.13 3.77 0.10; Mo(s) -2.64 3.83 0.04; Mo(s) -4.41 1.21 0.05; Mo(s) -5.36 3.77 0.05"}, "notes_on_the_results": {"doubts": ["It has a ring that lies on the slab, and holds its Mo by only one carbon, so it's well on the way to splitting."]}, "run_times": ["a search for a fragment's poses with the learned potential PET-MAD (80 atoms): 632 s on 16 vCPUs (AMD EPYC).", "relaxations with a learned potential, and not DFT (80 atoms): 23 s on one shared H100.", "rev-vdW-DF2 relaxation of a slab, 7 runs (64 to 80 atoms): 29 to 337 s each on 16 vCPUs (AMD EPYC, Intel Xeon).", "rev-vdW-DF2 single point on a slab, with a search for lower electronic states, 3 runs (64 to 80 atoms): 20 to 584 s each on 16 vCPUs (AMD EPYC, Intel Xeon).", "r²SCAN+rVV10 single point on a slab, with a search for lower electronic states, 2 runs (64 to 80 atoms): 166 to 222 s each on 16 vCPUs (AMD EPYC, Intel Xeon).", "optB88-vdW single point on a slab, with a search for lower electronic states, 2 runs (64 to 80 atoms): 41 to 57 s each on 16 vCPUs (AMD EPYC).", "RPBE single point on a slab, with a search for lower electronic states, 2 runs (64 to 80 atoms): 45 to 115 s each on 16 vCPUs (AMD EPYC, Intel Xeon).", "rev-vdW-DF2 force constants of an adsorbate by finite differences in the DFT code, 3 runs (80 atoms): 428 to 771 s each on 16 vCPUs (AMD EPYC, Intel Xeon)."]}